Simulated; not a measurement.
{"formula": "MgPdPt2O6", "space_group": "Cmmm", "property": "point defect", "of": {"defect": "F on O's site", "site": ["O", "4j", 0, 0.1482, 0.5]}, "method": {"name": "r²SCAN supercell at one k-point, searched from several starting structures in PBEsol, corrected for its size, and set against HSE06's band edges", "program": "VASP 6.6.1, with our DFT code for the band edges and the permittivity, and pydefect 0.10.1 for the correction"}, "notes": ["This method has missed carriers that trap themselves on low-spin Co in its oxides, so it may miss one on Pd and Pt here, and a level near a band edge may in truth be deeper.", "Each charge's spin was chosen at a k-point that splits degenerate levels, and in PBEsol unless another came close there, so a higher one may be the true one. Only the nearest neighbours are listed, so longer bonds may be left out."], "caution": "Some of these results are doubtful; see the notes after them.", "structure": {"cell": {"a": 7.079, "b": 9.92, "c": 3.17}, "sites": [["Mg", "2a", 0, 0, 0], ["Pd", "2b", 0.5, 0, 0], ["Pt", "4f", 0.25, 0.25, 0.5], ["O", "4j", 0, 0.1482, 0.5], ["O", "8p", 0.2125, 0.3723, 0]], "relaxed_in": "r²SCAN", "starting_structure": "a calculated one from the Open Quantum Materials Database"}, "values": {"host_band_gap_eV": 2.17, "stable_charges": [1, 0, -1], "further_charges_may_be_stable": true, "transition_levels": [{"charges": "+1/0", "above_valence_band_eV": 1.37, "below_conduction_band_eV": 0.8, "kind": "electron localised at the defect"}, {"charges": "0/-1", "above_valence_band_eV": null, "below_conduction_band_eV": null}], "formation_energy_with_fermi_level_at_valence_band_top_eV": {"+1": 0.86, "0": 2.23, "-1": null}, "formation_energy_with_fermi_level_in_mid_gap_eV": 1.95, "growth_for_these_energies": {"chemical_potentials_from_elements_at_0_K_eV": {"F": -3.31, "O": -1.08}, "in_equilibrium_with": ["solid MgF₂ from the Materials Project", "solid PdO from the Materials Project", "solid PdPt₃ from Alexandria", "solid Mg₆PtO₈ from our own calculations"]}, "unpaired_electrons": {"+1": 0, "0": 1, "-1": 2}, "capture_of_a_carrier": {"charge_before": 0, "captures": "hole", "zero_phonon_line_eV": 1.37, "relaxation_energy_eV": 0.53, "mean_phonon_energy_meV": 45, "huang_rhys_factor": 11.7, "classical_barrier_to_nonradiative_capture_eV": 0.33, "emission_peak_if_radiative_eV": 0.84, "emission_width_at_300_K_eV": 0.44}}, "ground_state": {"method": "r²SCAN", "program": "our DFT code", "energy_above_hull_meV_per_atom": 0, "magnetic_order": "none"}, "notes_on_the_results": {"notes": ["Charges from +1 to −3 were calculated, in a supercell of 80 atoms whose images lie 9.5 Å apart. There, at one mean-value k-point, away from Γ, VASP relaxed 21 defect structures with PBEsol, and then, with r²SCAN, the best at each charge that the defect held. A relaxation stops, often at its first step in the second functional, once it is predicted to gain under 4 meV more in the first or 8 meV in the second, and that gain is counted. One that runs out of steps may have up to 50 meV left. The size correction (after Kumagai and Oba) uses a static permittivity of 11.5 to 13.6 by axis. Of two sites it is on the one that is lowest at a charge of +1, by 0.75 eV in PBEsol. Its other charges were started only there, and on another site its levels may differ.", "Aligned by the mean electrostatic potential, HSE06's valence-band top lies 0.78 eV below r²SCAN's, and its conduction-band bottom 0.45 eV above r²SCAN's, whose gap is 0.94 eV with the supercell's settings. These values leave out spin–orbit coupling, which hardly changes the ground state's gap. Unless it is said below, a deep level stays put while those edges move, so its depth changes by that edge's shift.", "At the level (+1/0) the electron is localised on and around one Pt (one with 1 F and 5 O neighbours). Its energy is taken from the orbital that it fills, in the distorted cell with that orbital empty, since r²SCAN would spread it out, and moves with the conduction-band bottom from r²SCAN to HSE06. It isn't clear whether one of its orbitals shifts with a band edge from r²SCAN to HSE06, which leaves its acceptor level unsettled.", "At a charge of +1, it has 2 Pt at 2.15 Å, 2 Mg at 2.27 Å and 4 O at 2.59 Å, where O had 2 Pt at 2.04 Å, 2 Mg at 2.16 Å and 4 O at 2.59 Å. At a charge of −1, with two unpaired electrons and 61% of the atoms' spin on two Pt, it has 2 Mg at 1.93 Å, where O had 2 Pt at 2.04 Å and 2 Mg at 2.16 Å (of which 2 Pt are now 2.43 Å away), and lies 0.6 Å off the site. At a charge of 0 the defect has the localised electron. 48% of its orbital is on one Pt, with 19% on one O nearby. The Pt's 5 bonds to O, of 1.98 to 2.02 Å, lengthen by between 0.00 and 0.17 Å, and its bond to F, of 2.14 Å, lengthens by 0.27 Å.", "By these energies the crystal can't form from O₂ at 1000 K and 1 bar (−1.10 eV for O), so the growth that needs the least of that gas is taken, whether or not it is the best.", "At a charge of 0 the defect can capture a hole from the valence-band top, which frees 1.37 eV. The atoms then move, by 2.0 amu^½ Å in mass-weighted distance, and give 0.53 eV to phonons, so the emission peaks at 0.84 eV. Of that relaxation, 0.05 eV is the correction for the cell's size, mostly for the ions' polarisation beyond it. The motion and its forces are only those within the cell. By the forces that set off that motion, the phonons' mean energy is 45 meV, and so the Huang–Rhys factor is 12. That makes the band 0.37 eV wide at half its height in the cold, and 0.44 eV at 300 K. The two states' parabolas cross 0.33 eV up, which is the classical barrier to capture without light. Any error in HSE06's gap passes into these energies. Stiff modes rule the phonons' mean energy, so the Huang–Rhys factor is a lower bound. In our tests in GaN, this method's emission peaks were 0.15 to 0.9 eV too low.", "These numbers aren't settled, and are only for information. With the Fermi level at the valence-band top, the formation energy came out at 3.72 eV at a charge of −1. Counted from the valence-band top, the runs put the level (0/−1) at 1.49 eV.", "The remaining notes are on the crystal's structure and ground state.", "In our tests on compounds of Rh, Ir, Pd, Pt or Au with oxygen or a halogen, so narrow a gap in r²SCAN was typically 45 to 65% narrower than HSE06's, which may itself be too wide."], "on_the_method": {"known_error": "Twenty donors' levels were 0.15 eV from measured ones on average, but the seven deeper than 0.1 eV were 0.4 off and the worst 1.4; formation energies were 0.5 eV off for Schottky and Frenkel pairs, nearly all in halides, and a like calculation of neutral oxygen vacancies was 0.8 eV off."}}, "run_times": {"this_property": ["Our DFT code, r²SCAN single point (10 atoms, 105 k-points): 7 s on 4 vCPUs (AMD EPYC).", "Our DFT code, HSE06 single point with band energies (10 atoms, 150 k-points, bands at 5 k-points): 94 s on 16 vCPUs (AMD EPYC).", "Our DFT code, r²SCAN single point with band energies (10 atoms, 150 k-points, bands at 4 k-points): 8 s on 4 vCPUs (AMD EPYC).", "Our DFT code, r²SCAN DFPT Γ-point phonons, permittivity and Born charges with their ground state (10 atoms, 240 k-points, further k-points of its own for the field's response): 43 s on 16 vCPUs (AMD EPYC).", "pydefect, finite-size charge corrections, 24 runs: 2 to 3 s each on 4 vCPUs, summing to 49 s.", "Its runs, timed or not, include those on the perfect crystal, and any on an element, but not those behind its hull of competing phases."]}}